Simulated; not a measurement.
{"formula": "CuPdSe2", "space_group": "Pmna", "property": "plasma frequency and Fermi velocity", "method": {"name": "r²SCAN", "program": "The DFT code and BoltzTraP2 26.3.1", "known_error": "In our tests on 28 metals, its plasma frequencies missed the measured ones by 13% in the median and were mostly too high, most of all in the magnets Fe and FeSn, at 1.7 and 2.6 times the measured."}, "notes": ["BoltzTraP2 interpolated the bands from 220 irreducible k-points. The sums over the Fermi surface are at 300 K, without spin–orbit coupling. The plasma frequency is Drude's, unscreened. All electrons are taken to have one mean free path λ, which isn't calculated. Correlations that make electrons heavier are left out."], "structure": {"cell": {"a": 6.358, "b": 5.075, "c": 5.304}, "sites": [["Cu", "2a", 0, 0, 0], ["Pd", "2c", 0.5, 0.5, 0], ["Se", "4g", 0.25, 0.2423, 0.25]], "relaxed_in": "r²SCAN", "starting_structure": "a calculated one, made by putting other elements into a structure from the Materials Project or the Crystallography Open Database and relaxing it with the learned potential PET-OMat"}, "values": {"plasma_frequency_eV": 3.04, "rms_fermi_velocity_1e5_m_per_s": 5.07, "resistivity_times_mean_free_path_1e-16_ohm_m2": 28.6, "lowest_plasma_frequency_eV": 2.26, "highest_plasma_frequency_eV": 3.73, "resistivity_times_mean_free_path_along_best_axis_1e-16_ohm_m2": 19.2, "resistivity_times_mean_free_path_along_worst_axis_1e-16_ohm_m2": 48.3}, "ground_state": {"method": "r²SCAN", "program": "dft", "energy_above_hull_meV_per_atom": 35, "magnetic_order": "none"}, "notes_on_the_results": {"notes": ["The plasma frequency is 3.73 eV along a, 2.94 along c and 2.26 along b, with a root mean square of 3.04. On their own k-mesh, these sums have 0.29 states per eV and atom at the Fermi level.", "The resistivity times λ is 19.2 × 10⁻¹⁶ Ω m² along a, 31.0 along c and 48.3 along b, with a harmonic mean of 28.6."]}, "run_times": {"this_property": ["r²SCAN single point with band energies (8 atoms, 240 k-points, bands at 92 k-points): 25 s on 4 vCPUs (AMD EPYC).", "r²SCAN single point with band energies, 2 runs (8 atoms, 240 k-points): 11 s (bands at 220 k-points) and 17 s (bands at 320 k-points) on 16 vCPUs (AMD EPYC).", "BoltzTraP2, band interpolation and Boltzmann transport, 2 runs (8 atoms, 4 bands): 3 s (92 irreducible k-points) and 3 s (220 irreducible k-points) on 4 vCPUs (AMD EPYC).", "Together these used 9.5 vCPU-minutes."]}}